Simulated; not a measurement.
{"series": "A molecule breaks one of a surface atom's bonds (the etchant: Cl₂; the proton's relay: none; the surface: α-cristobalite SiO₂(101) with 4.9 Cl per nm²; the site: 1; the atom's end groups at first: Cl; the kind of bond: one to the solid; the earlier steps' gas: HCl)", "what_changes": "the number of earlier steps on that atom", "about": "These values are gathered from the members' own records, and the series may have further members that aren't given here. A pair of members is compared in the methods that have both. The methods disagree on it if two put it in opposite orders, each by more than any stated margin, and it's otherwise too close to tell if one is within that margin. Signs are counted likewise. A percentage is null where the mean size is within the margin. Agreement between methods doesn't show that they're right.", "quantities": [{"quantity": "the barrier from the lowest earlier minimum on the surface to the saddle, in eV", "methods_and_checks": ["Plane-wave PAW DFT on slabs in VASP 6.6.1, with no zero-point terms. A learned potential proposed the structures, r²SCAN+rVV10 converged them, and any other method is a single point on those. Where 17 saddles from the same search were set against experiments, mostly for small molecules on silicon and metals, r²SCAN+rVV10's energy from the gas was off by 0.38 eV on average (70% of their mean size), and too low in 16. Against seven measured activation energies of eliminations from silanes, halodisilanes and germanes in the gas, r²SCAN+rVV10 with zero-point terms was off by 0.18 eV on average (8%), and missed our mark on the changes between like reactions (0.28 eV off, or about 100% of their mean size). On those molecules ωB97M-V (7%) and CCSD(T) (5%) met our marks. The highest step of one atom's removal didn't predict the measured activation energies of eight whole etches of Si and SiO₂, and missed our mark. Three of those, all by halogens or their atoms, had a stage for which no path to a stable product was found, and the other five were off by 0.8 eV on average (about 80%). These checks, and any counts of repeated searches, are from calculations in our DFT code, another code. The quickest 26 of 28 steps that were searched afresh in both codes had the same sort of outcome, though in one a search found only a part of the path. Their r²SCAN+rVV10 barriers and other energies differed by a mean 0.018 eV (under 2%), and by at most 0.05 eV but for two reaction energies (0.13 and 0.28 eV), whose searches probably found different products. The other 2 weren't compared. RPBE has no dispersion term, so can put a state that dispersion binds, as it does a large adsorbed molecule, far too high. The methods' agreement is therefore also counted without it. A value “on a cluster” is a hybrid's on the slab, corrected to the named method on a cluster that is cut from it, and so isn't independent of that hybrid's."], "members": [{"member": "0, (*O)₃SiCl, bond to *O (a back bond)", "note": "Its own record lists a doubt.", "r²SCAN+rVV10": 2.99, "CCSD(T) on a cluster": 3.65, "HSE06-D3(BJ)": 3.28, "rev-vdW-DF2": 2.76, "RPBE": 3.18, "ωB97M-V on a cluster": 3.62}, {"member": "1, (*O)₂SiCl₂, bond to *O (a back bond)", "note": "Its own record lists a doubt.", "r²SCAN+rVV10": 2.65, "CCSD(T) on a cluster": 3.23, "HSE06-D3(BJ)": 2.91, "rev-vdW-DF2": 2.42, "RPBE": 2.66, "ωB97M-V on a cluster": 3.23}, {"member": "2, (*O)SiCl₃, bond to *O (a back bond)", "note": "Its own record lists a doubt.", "r²SCAN+rVV10": 2.72, "CCSD(T) on a cluster": 3.35, "HSE06-D3(BJ)": 3.01, "rev-vdW-DF2": 2.45, "RPBE": 2.63, "ωB97M-V on a cluster": 3.39}], "agreement": {"margin": 0.03, "all methods but CCSD(T) on a cluster and RPBE and ωB97M-V on a cluster": {"on_each_member's_sign": {"agree": 3, "disagree": 0}, "on_each_pair's_order": {"agree": 2, "disagree": 0, "too_close_to_tell": 1}}, "all methods": {"on_each_member's_sign": {"agree": 3, "disagree": 0}, "on_each_pair's_order": {"agree": 2, "disagree": 0, "too_close_to_tell": 1}}, "HSE06-D3(BJ) against r²SCAN+rVV10": {"on_each_member's_sign": {"agree": 3, "disagree": 0}, "on_each_pair's_order": {"agree": 3, "disagree": 0}, "mean_difference": 0.28, "mean_absolute_difference_as_percent_of_the_mean_size": 10.0, "mean_absolute_difference_in_changes_between_members_as_percent_of_their_mean_size": 8.8}, "rev-vdW-DF2 against r²SCAN+rVV10": {"on_each_member's_sign": {"agree": 3, "disagree": 0}, "on_each_pair's_order": {"agree": 2, "disagree": 0, "too_close_to_tell": 1}, "mean_difference": -0.243, "mean_absolute_difference_as_percent_of_the_mean_size": 8.7, "mean_absolute_difference_in_changes_between_members_as_percent_of_their_mean_size": 11.8}, "CCSD(T) on a cluster against r²SCAN+rVV10": {"on_each_member's_sign": {"agree": 3, "disagree": 0}, "on_each_pair's_order": {"agree": 3, "disagree": 0}, "mean_difference": 0.623, "mean_absolute_difference_as_percent_of_the_mean_size": 22.4, "mean_absolute_difference_in_changes_between_members_as_percent_of_their_mean_size": 23.5}, "RPBE against r²SCAN+rVV10": {"on_each_member's_sign": {"agree": 3, "disagree": 0}, "on_each_pair's_order": {"agree": 2, "disagree": 0, "too_close_to_tell": 1}, "mean_difference": 0.0367, "mean_absolute_difference_as_percent_of_the_mean_size": 3.5, "mean_absolute_difference_in_changes_between_members_as_percent_of_their_mean_size": 82.4}, "ωB97M-V on a cluster against r²SCAN+rVV10": {"on_each_member's_sign": {"agree": 3, "disagree": 0}, "on_each_pair's_order": {"agree": 3, "disagree": 0}, "mean_difference": 0.627, "mean_absolute_difference_as_percent_of_the_mean_size": 22.5, "mean_absolute_difference_in_changes_between_members_as_percent_of_their_mean_size": 26.5}}}, {"quantity": "the largest rise on the whole way from the reactants to the products, any desorption included, in eV", "methods_and_checks": ["Plane-wave PAW DFT on slabs in VASP 6.6.1, with no zero-point terms. A learned potential proposed the structures, r²SCAN+rVV10 converged them, and any other method is a single point on those. Where 17 saddles from the same search were set against experiments, mostly for small molecules on silicon and metals, r²SCAN+rVV10's energy from the gas was off by 0.38 eV on average (70% of their mean size), and too low in 16. Against seven measured activation energies of eliminations from silanes, halodisilanes and germanes in the gas, r²SCAN+rVV10 with zero-point terms was off by 0.18 eV on average (8%), and missed our mark on the changes between like reactions (0.28 eV off, or about 100% of their mean size). On those molecules ωB97M-V (7%) and CCSD(T) (5%) met our marks. The highest step of one atom's removal didn't predict the measured activation energies of eight whole etches of Si and SiO₂, and missed our mark. Three of those, all by halogens or their atoms, had a stage for which no path to a stable product was found, and the other five were off by 0.8 eV on average (about 80%). These checks, and any counts of repeated searches, are from calculations in our DFT code, another code. The quickest 26 of 28 steps that were searched afresh in both codes had the same sort of outcome, though in one a search found only a part of the path. Their r²SCAN+rVV10 barriers and other energies differed by a mean 0.018 eV (under 2%), and by at most 0.05 eV but for two reaction energies (0.13 and 0.28 eV), whose searches probably found different products. The other 2 weren't compared. RPBE has no dispersion term, so can put a state that dispersion binds, as it does a large adsorbed molecule, far too high. The methods' agreement is therefore also counted without it. A value “on a cluster” is a hybrid's on the slab, corrected to the named method on a cluster that is cut from it, and so isn't independent of that hybrid's."], "members": [{"member": "0, (*O)₃SiCl, bond to *O (a back bond)", "note": "Its own record lists a doubt.", "r²SCAN+rVV10": 2.99, "CCSD(T) on a cluster": 3.65, "HSE06-D3(BJ)": 3.28, "rev-vdW-DF2": 2.76, "RPBE": 3.43, "ωB97M-V on a cluster": 3.62}, {"member": "1, (*O)₂SiCl₂, bond to *O (a back bond)", "note": "Its own record lists a doubt.", "r²SCAN+rVV10": 2.65, "CCSD(T) on a cluster": 3.23, "HSE06-D3(BJ)": 2.91, "rev-vdW-DF2": 2.42, "RPBE": 2.88, "ωB97M-V on a cluster": 3.23}, {"member": "2, (*O)SiCl₃, bond to *O (a back bond)", "note": "Its own record lists a doubt.", "r²SCAN+rVV10": 2.72, "CCSD(T) on a cluster": 3.35, "HSE06-D3(BJ)": 3.01, "rev-vdW-DF2": 2.45, "RPBE": 2.75, "ωB97M-V on a cluster": 3.39}], "agreement": {"margin": 0.03, "all methods but CCSD(T) on a cluster and RPBE and ωB97M-V on a cluster": {"on_each_member's_sign": {"agree": 3, "disagree": 0}, "on_each_pair's_order": {"agree": 2, "disagree": 0, "too_close_to_tell": 1}}, "all methods": {"on_each_member's_sign": {"agree": 3, "disagree": 0}, "on_each_pair's_order": {"agree": 2, "disagree": 1}}, "HSE06-D3(BJ) against r²SCAN+rVV10": {"on_each_member's_sign": {"agree": 3, "disagree": 0}, "on_each_pair's_order": {"agree": 3, "disagree": 0}, "mean_difference": 0.28, "mean_absolute_difference_as_percent_of_the_mean_size": 10.0, "mean_absolute_difference_in_changes_between_members_as_percent_of_their_mean_size": 8.8}, "rev-vdW-DF2 against r²SCAN+rVV10": {"on_each_member's_sign": {"agree": 3, "disagree": 0}, "on_each_pair's_order": {"agree": 2, "disagree": 0, "too_close_to_tell": 1}, "mean_difference": -0.243, "mean_absolute_difference_as_percent_of_the_mean_size": 8.7, "mean_absolute_difference_in_changes_between_members_as_percent_of_their_mean_size": 11.8}, "CCSD(T) on a cluster against r²SCAN+rVV10": {"on_each_member's_sign": {"agree": 3, "disagree": 0}, "on_each_pair's_order": {"agree": 3, "disagree": 0}, "mean_difference": 0.623, "mean_absolute_difference_as_percent_of_the_mean_size": 22.4, "mean_absolute_difference_in_changes_between_members_as_percent_of_their_mean_size": 23.5}, "RPBE against r²SCAN+rVV10": {"on_each_member's_sign": {"agree": 3, "disagree": 0}, "on_each_pair's_order": {"agree": 2, "disagree": 1}, "mean_difference": 0.233, "mean_absolute_difference_as_percent_of_the_mean_size": 8.4, "mean_absolute_difference_in_changes_between_members_as_percent_of_their_mean_size": 120.6}, "ωB97M-V on a cluster against r²SCAN+rVV10": {"on_each_member's_sign": {"agree": 3, "disagree": 0}, "on_each_pair's_order": {"agree": 3, "disagree": 0}, "mean_difference": 0.627, "mean_absolute_difference_as_percent_of_the_mean_size": 22.5, "mean_absolute_difference_in_changes_between_members_as_percent_of_their_mean_size": 26.5}}}, {"quantity": "the saddle's energy from the gas, in eV", "methods_and_checks": ["Plane-wave PAW DFT on slabs in VASP 6.6.1, with no zero-point terms. A learned potential proposed the structures, r²SCAN+rVV10 converged them, and any other method is a single point on those. Where 17 saddles from the same search were set against experiments, mostly for small molecules on silicon and metals, r²SCAN+rVV10's energy from the gas was off by 0.38 eV on average (70% of their mean size), and too low in 16. Against seven measured activation energies of eliminations from silanes, halodisilanes and germanes in the gas, r²SCAN+rVV10 with zero-point terms was off by 0.18 eV on average (8%), and missed our mark on the changes between like reactions (0.28 eV off, or about 100% of their mean size). On those molecules ωB97M-V (7%) and CCSD(T) (5%) met our marks. The highest step of one atom's removal didn't predict the measured activation energies of eight whole etches of Si and SiO₂, and missed our mark. Three of those, all by halogens or their atoms, had a stage for which no path to a stable product was found, and the other five were off by 0.8 eV on average (about 80%). These checks, and any counts of repeated searches, are from calculations in our DFT code, another code. The quickest 26 of 28 steps that were searched afresh in both codes had the same sort of outcome, though in one a search found only a part of the path. Their r²SCAN+rVV10 barriers and other energies differed by a mean 0.018 eV (under 2%), and by at most 0.05 eV but for two reaction energies (0.13 and 0.28 eV), whose searches probably found different products. The other 2 weren't compared. RPBE has no dispersion term, so can put a state that dispersion binds, as it does a large adsorbed molecule, far too high. The methods' agreement is therefore also counted without it. A value “on a cluster” is a hybrid's on the slab, corrected to the named method on a cluster that is cut from it, and so isn't independent of that hybrid's."], "members": [{"member": "0, (*O)₃SiCl, bond to *O (a back bond)", "note": "Its own record lists a doubt.", "r²SCAN+rVV10": 2.72, "CCSD(T) on a cluster": 3.39, "HSE06-D3(BJ)": 3.0, "rev-vdW-DF2": 2.51, "RPBE": 3.43, "ωB97M-V on a cluster": 3.34}, {"member": "1, (*O)₂SiCl₂, bond to *O (a back bond)", "note": "Its own record lists a doubt.", "r²SCAN+rVV10": 2.37, "CCSD(T) on a cluster": 2.96, "HSE06-D3(BJ)": 2.62, "rev-vdW-DF2": 2.15, "RPBE": 2.88, "ωB97M-V on a cluster": 2.95}, {"member": "2, (*O)SiCl₃, bond to *O (a back bond)", "note": "Its own record lists a doubt.", "r²SCAN+rVV10": 2.45, "CCSD(T) on a cluster": 3.08, "HSE06-D3(BJ)": 2.72, "rev-vdW-DF2": 2.18, "RPBE": 2.75, "ωB97M-V on a cluster": 3.11}], "agreement": {"margin": 0.03, "all methods but CCSD(T) on a cluster and RPBE and ωB97M-V on a cluster": {"on_each_member's_sign": {"agree": 3, "disagree": 0}, "on_each_pair's_order": {"agree": 2, "disagree": 0, "too_close_to_tell": 1}}, "all methods": {"on_each_member's_sign": {"agree": 3, "disagree": 0}, "on_each_pair's_order": {"agree": 2, "disagree": 1}}, "HSE06-D3(BJ) against r²SCAN+rVV10": {"on_each_member's_sign": {"agree": 3, "disagree": 0}, "on_each_pair's_order": {"agree": 3, "disagree": 0}, "mean_difference": 0.267, "mean_absolute_difference_as_percent_of_the_mean_size": 10.6, "mean_absolute_difference_in_changes_between_members_as_percent_of_their_mean_size": 8.6}, "rev-vdW-DF2 against r²SCAN+rVV10": {"on_each_member's_sign": {"agree": 3, "disagree": 0}, "on_each_pair's_order": {"agree": 2, "disagree": 0, "too_close_to_tell": 1}, "mean_difference": -0.233, "mean_absolute_difference_as_percent_of_the_mean_size": 9.3, "mean_absolute_difference_in_changes_between_members_as_percent_of_their_mean_size": 17.1}, "CCSD(T) on a cluster against r²SCAN+rVV10": {"on_each_member's_sign": {"agree": 3, "disagree": 0}, "on_each_pair's_order": {"agree": 3, "disagree": 0}, "mean_difference": 0.63, "mean_absolute_difference_as_percent_of_the_mean_size": 25.1, "mean_absolute_difference_in_changes_between_members_as_percent_of_their_mean_size": 22.9}, "RPBE against r²SCAN+rVV10": {"on_each_member's_sign": {"agree": 3, "disagree": 0}, "on_each_pair's_order": {"agree": 2, "disagree": 1}, "mean_difference": 0.507, "mean_absolute_difference_as_percent_of_the_mean_size": 20.2, "mean_absolute_difference_in_changes_between_members_as_percent_of_their_mean_size": 117.1}, "ωB97M-V on a cluster against r²SCAN+rVV10": {"on_each_member's_sign": {"agree": 3, "disagree": 0}, "on_each_pair's_order": {"agree": 3, "disagree": 0}, "mean_difference": 0.62, "mean_absolute_difference_as_percent_of_the_mean_size": 24.7, "mean_absolute_difference_in_changes_between_members_as_percent_of_their_mean_size": 22.9}}}, {"quantity": "the adsorption energy, in eV", "methods_and_checks": ["Plane-wave PAW DFT on slabs in VASP 6.6.1, with no zero-point terms. A learned potential proposed the structures, r²SCAN+rVV10 converged them, and any other method is a single point on those. Where 17 saddles from the same search were set against experiments, mostly for small molecules on silicon and metals, r²SCAN+rVV10's energy from the gas was off by 0.38 eV on average (70% of their mean size), and too low in 16. Against seven measured activation energies of eliminations from silanes, halodisilanes and germanes in the gas, r²SCAN+rVV10 with zero-point terms was off by 0.18 eV on average (8%), and missed our mark on the changes between like reactions (0.28 eV off, or about 100% of their mean size). On those molecules ωB97M-V (7%) and CCSD(T) (5%) met our marks. The highest step of one atom's removal didn't predict the measured activation energies of eight whole etches of Si and SiO₂, and missed our mark. Three of those, all by halogens or their atoms, had a stage for which no path to a stable product was found, and the other five were off by 0.8 eV on average (about 80%). These checks, and any counts of repeated searches, are from calculations in our DFT code, another code. The quickest 26 of 28 steps that were searched afresh in both codes had the same sort of outcome, though in one a search found only a part of the path. Their r²SCAN+rVV10 barriers and other energies differed by a mean 0.018 eV (under 2%), and by at most 0.05 eV but for two reaction energies (0.13 and 0.28 eV), whose searches probably found different products. The other 2 weren't compared. RPBE has no dispersion term, so can put a state that dispersion binds, as it does a large adsorbed molecule, far too high. The methods' agreement is therefore also counted without it. A value “on a cluster” is a hybrid's on the slab, corrected to the named method on a cluster that is cut from it, and so isn't independent of that hybrid's."], "members": [{"member": "0, (*O)₃SiCl, bond to *O (a back bond)", "note": "Its own record lists a doubt.", "r²SCAN+rVV10": -0.27, "CCSD(T) on a cluster": -0.26, "HSE06-D3(BJ)": -0.28, "rev-vdW-DF2": -0.25, "RPBE": 0.24, "ωB97M-V on a cluster": -0.28}, {"member": "1, (*O)₂SiCl₂, bond to *O (a back bond)", "note": "Its own record lists a doubt.", "r²SCAN+rVV10": -0.28, "CCSD(T) on a cluster": -0.27, "HSE06-D3(BJ)": -0.29, "rev-vdW-DF2": -0.27, "RPBE": 0.22, "ωB97M-V on a cluster": -0.29}, {"member": "2, (*O)SiCl₃, bond to *O (a back bond)", "note": "Its own record lists a doubt.", "r²SCAN+rVV10": -0.27, "CCSD(T) on a cluster": -0.27, "HSE06-D3(BJ)": -0.29, "rev-vdW-DF2": -0.26, "RPBE": 0.13, "ωB97M-V on a cluster": -0.28}], "agreement": {"margin": 0.03, "all methods but CCSD(T) on a cluster and RPBE and ωB97M-V on a cluster": {"on_each_member's_sign": {"agree": 3, "disagree": 0}, "on_each_pair's_order": {"agree": 0, "disagree": 0, "too_close_to_tell": 3}}, "all methods": {"on_each_member's_sign": {"agree": 0, "disagree": 3}, "on_each_pair's_order": {"agree": 0, "disagree": 0, "too_close_to_tell": 3}}, "HSE06-D3(BJ) against r²SCAN+rVV10": {"on_each_member's_sign": {"agree": 3, "disagree": 0}, "on_each_pair's_order": {"agree": 0, "disagree": 0, "too_close_to_tell": 3}, "mean_difference": -0.0133, "mean_absolute_difference_as_percent_of_the_mean_size": 4.9, "mean_absolute_difference_in_changes_between_members_as_percent_of_their_mean_size": null}, "rev-vdW-DF2 against r²SCAN+rVV10": {"on_each_member's_sign": {"agree": 3, "disagree": 0}, "on_each_pair's_order": {"agree": 0, "disagree": 0, "too_close_to_tell": 3}, "mean_difference": 0.0133, "mean_absolute_difference_as_percent_of_the_mean_size": 4.9, "mean_absolute_difference_in_changes_between_members_as_percent_of_their_mean_size": null}, "CCSD(T) on a cluster against r²SCAN+rVV10": {"on_each_member's_sign": {"agree": 3, "disagree": 0}, "on_each_pair's_order": {"agree": 0, "disagree": 0, "too_close_to_tell": 3}, "mean_difference": 0.00667, "mean_absolute_difference_as_percent_of_the_mean_size": 2.4, "mean_absolute_difference_in_changes_between_members_as_percent_of_their_mean_size": null}, "RPBE against r²SCAN+rVV10": {"on_each_member's_sign": {"agree": 0, "disagree": 3}, "on_each_pair's_order": {"agree": 0, "disagree": 0, "too_close_to_tell": 3}, "mean_difference": 0.47, "mean_absolute_difference_as_percent_of_the_mean_size": 172.0, "mean_absolute_difference_in_changes_between_members_as_percent_of_their_mean_size": null}, "ωB97M-V on a cluster against r²SCAN+rVV10": {"on_each_member's_sign": {"agree": 3, "disagree": 0}, "on_each_pair's_order": {"agree": 0, "disagree": 0, "too_close_to_tell": 3}, "mean_difference": -0.01, "mean_absolute_difference_as_percent_of_the_mean_size": 3.7, "mean_absolute_difference_in_changes_between_members_as_percent_of_their_mean_size": null}}}, {"quantity": "the reaction energy, in eV", "methods_and_checks": ["Plane-wave PAW DFT on slabs in VASP 6.6.1, with no zero-point terms. A learned potential proposed the structures, r²SCAN+rVV10 converged them, and any other method is a single point on those. Where 17 saddles from the same search were set against experiments, mostly for small molecules on silicon and metals, r²SCAN+rVV10's energy from the gas was off by 0.38 eV on average (70% of their mean size), and too low in 16. Against seven measured activation energies of eliminations from silanes, halodisilanes and germanes in the gas, r²SCAN+rVV10 with zero-point terms was off by 0.18 eV on average (8%), and missed our mark on the changes between like reactions (0.28 eV off, or about 100% of their mean size). On those molecules ωB97M-V (7%) and CCSD(T) (5%) met our marks. The highest step of one atom's removal didn't predict the measured activation energies of eight whole etches of Si and SiO₂, and missed our mark. Three of those, all by halogens or their atoms, had a stage for which no path to a stable product was found, and the other five were off by 0.8 eV on average (about 80%). These checks, and any counts of repeated searches, are from calculations in our DFT code, another code. The quickest 26 of 28 steps that were searched afresh in both codes had the same sort of outcome, though in one a search found only a part of the path. Their r²SCAN+rVV10 barriers and other energies differed by a mean 0.018 eV (under 2%), and by at most 0.05 eV but for two reaction energies (0.13 and 0.28 eV), whose searches probably found different products. The other 2 weren't compared. RPBE has no dispersion term, so can put a state that dispersion binds, as it does a large adsorbed molecule, far too high. The methods' agreement is therefore also counted without it. A value “on a cluster” is a hybrid's on the slab, corrected to the named method on a cluster that is cut from it, and so isn't independent of that hybrid's."], "members": [{"member": "0, (*O)₃SiCl, bond to *O (a back bond)", "note": "Its own record lists a doubt. It's to the lowest product found. The path's own is +2.08 eV in r²SCAN+rVV10. r²SCAN+rVV10 chose that product, and in RPBE the record's other one is lower.", "r²SCAN+rVV10": 1.96, "HSE06-D3(BJ)": 2.08, "rev-vdW-DF2": 2.0, "RPBE": 3.21}, {"member": "1, (*O)₂SiCl₂, bond to *O (a back bond)", "note": "Its own record lists a doubt.", "r²SCAN+rVV10": 1.22, "CCSD(T) on a cluster": 1.37, "HSE06-D3(BJ)": 1.29, "rev-vdW-DF2": 1.19, "RPBE": 2.0, "ωB97M-V on a cluster": 1.3}, {"member": "2, (*O)SiCl₃, bond to *O (a back bond)", "note": "Its own record lists a doubt.", "r²SCAN+rVV10": 1.4, "CCSD(T) on a cluster": 1.55, "HSE06-D3(BJ)": 1.48, "rev-vdW-DF2": 1.31, "RPBE": 0.58, "ωB97M-V on a cluster": 1.51}], "agreement": {"margin": 0.03, "all methods but RPBE and CCSD(T) on a cluster and ωB97M-V on a cluster": {"on_each_member's_sign": {"agree": 3, "disagree": 0}, "on_each_pair's_order": {"agree": 3, "disagree": 0}}, "all methods": {"on_each_member's_sign": {"agree": 3, "disagree": 0}, "on_each_pair's_order": {"agree": 2, "disagree": 1}}, "HSE06-D3(BJ) against r²SCAN+rVV10": {"on_each_member's_sign": {"agree": 3, "disagree": 0}, "on_each_pair's_order": {"agree": 3, "disagree": 0}, "mean_difference": 0.09, "mean_absolute_difference_as_percent_of_the_mean_size": 5.9, "mean_absolute_difference_in_changes_between_members_as_percent_of_their_mean_size": 6.8}, "rev-vdW-DF2 against r²SCAN+rVV10": {"on_each_member's_sign": {"agree": 3, "disagree": 0}, "on_each_pair's_order": {"agree": 3, "disagree": 0}, "mean_difference": -0.0267, "mean_absolute_difference_as_percent_of_the_mean_size": 3.5, "mean_absolute_difference_in_changes_between_members_as_percent_of_their_mean_size": 17.6}, "RPBE against r²SCAN+rVV10": {"on_each_member's_sign": {"agree": 3, "disagree": 0}, "on_each_pair's_order": {"agree": 2, "disagree": 1}, "mean_difference": 0.403, "mean_absolute_difference_as_percent_of_the_mean_size": 62.2, "mean_absolute_difference_in_changes_between_members_as_percent_of_their_mean_size": 279.7}, "CCSD(T) on a cluster against r²SCAN+rVV10": {"on_each_member's_sign": {"agree": 2, "disagree": 0}, "on_each_pair's_order": {"agree": 1, "disagree": 0}, "mean_difference": 0.15, "mean_absolute_difference_as_percent_of_the_mean_size": 11.5, "mean_absolute_difference_in_changes_between_members_as_percent_of_their_mean_size": 0.0}, "ωB97M-V on a cluster against r²SCAN+rVV10": {"on_each_member's_sign": {"agree": 2, "disagree": 0}, "on_each_pair's_order": {"agree": 1, "disagree": 0}, "mean_difference": 0.095, "mean_absolute_difference_as_percent_of_the_mean_size": 7.3, "mean_absolute_difference_in_changes_between_members_as_percent_of_their_mean_size": 16.7}}}]}